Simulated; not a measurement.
{"material": "amorphous SiO₂/largely crystalline HfO₂ with an oxide layer of 50% Tm and 50% Zr", "family": "dipole layers between amorphous silica and largely crystalline hafnia", "design": {"dopant": "Tm", "codopant": "Zr", "share": 50}, "added_cations_1e14_per_cm2": {"Tm": 3.63, "Zr": 3.63}, "method": "Learned potentials made this structure. NEP89 quenched the two films, and PET-MAD relaxed them, and then, with every mass set to 25 u, melted the middle of the stack at 5000 K, held it at 3200 K for 4.5 ps, cooled it to 1400 K in 9 ps and then to 100 K, and relaxed it. r²SCAN in our DFT code at 500 eV (PAW, Γ point, dipole correction) then relaxed it for up to 12 steps, towards 0.12 eV/Å. Atoms tagged 0 stayed where the potentials put them, and those tagged 2 moved as one body. The undoped stacks' and crystalline oxides' values were calculated beforehand in our DFT code, with the same PAW files. A threshold shift is the vacuum step of a blank, which is the same stack with a layer of HfO₂, less this stack's. The learned potential is poor for open 4f shells, so it melted Lu in place of Tm, and only the DFT relaxation tells the two apart. There Tm is trivalent, with its 4f electrons held in the core, so their levels are left out of the gap.", "check_against_measurements": "This method missed its check: for six elements, differences between mean shifts were 0.32 V off, where 0.25 was allowed and predicting no change gives 0.44. That supports a large change's direction, and not its size. The other quantities are unchecked. No measured shift was compared for Tm. No measured shift was compared for Zr.", "limits": "There is no silicon channel, gate metal or fixed charge, and the layer was put at the interface by hand. The potentials have no explicit long-range electrostatics. PET-MAD's energies favour large dipoles more than r²SCAN's do, so it probably exaggerates differences between layers. The slab's free faces can set its gap. The melt's height is fixed by an assumed volume for each oxide, which the added thickness mostly repeats.", "note": "This is one small glass. Its step scatters from glass to glass by 0.6 to 1.2 V, depending on the layer, so only the mean of many is a prediction. A state's shares are as our DFT code divides it among the atoms, and another division would give other shares.", "caution": "Some of these results are doubtful; see the notes after them.", "zero_of_the_shifts": "The blank only adds HfO₂ to HfO₂, which should shift nothing, yet its vacuum step lies 0.26 ± 0.05 V from that of the stack with no layer, for an unknown cause. So the zero of these shifts is unsure by about that much, and those from the blank were mostly more negative than the measured ones. This layer's mean shift is negative from the blank and positive from the stack with no layer, so the calculation doesn't show which way it moves a threshold.", "threshold_shift_of_all_cells_V": {"mean": -0.135, "standard_error": 0.071, "cells": 128, "mean_from_the_stack_with_no_layer": 0.13}, "r2SCAN": {"vacuum_step_hafnia_less_silica_eV": -0.282, "slab_gap_eV": 4.252, "highest_filled_state_shares": {"O": 0.96, "Si": 0.0, "Hf": 0.04, "Zr": 0.0, "Tm": 0.0}, "lowest_empty_state_shares": {"O": 0.65, "Si": 0.22, "Hf": 0.05, "Zr": 0.06, "Tm": 0.02}, "threshold_shift_V": -1.579, "largest_force_left_eV_per_angstrom": 0.082, "dopants": {"Tm": {"effective_coordination_number": 5.2, "oxygen_bond_angstrom": 2.214, "share_of_its_oxygens_on_Si": 0.37, "share_of_its_oxygens_on_Hf": 0.74}, "Zr": {"effective_coordination_number": 5.17, "oxygen_bond_angstrom": 2.088, "share_of_its_oxygens_on_Si": 0.15, "share_of_its_oxygens_on_Hf": 0.85}}, "Si_O_Si_bridges": 42, "oxygens_on_one_Si": 12, "O_O_bonds": 0}, "structure_from_the_learned_potentials": {"cell_angstrom": [10.5, 10.5, 29.0], "elements": "O O O O Si O Si O O O O O Si O O Si Si Si O Si Si O O O Si O Si O O Si O O O Si O O O O O Si Si O O Si O O O O O Si Si O O O O O O Si Si O Si O O O Si Si O O Si O O Si O Hf Hf O O O O O O O O O O O O Hf O O Hf Hf O O O Hf Hf O O Hf O Hf Hf O Hf Hf Hf Hf O O Hf O Hf O O O O O O O O O O Hf O O O O Hf Hf Hf Hf O O O O Hf O Hf O O Hf O O Zr O O Zr O Zr O Tm O O O Tm O Zr O O O O Tm O Tm O", "tags": "0100111100100001010001101111000100100000111011001000101111110001101011012121122222111221122212221112111211211122221211112111212221121222222121111111111111111111111111", "positions_angstrom": [[7.958, 3.794, 7.703], [6.118, 8.796, 10.221], [5.118, 6.359, 5.403], [9.864, 5.05, 6.152], [2.926, 9.634, 9.624], [0.788, 2.761, 9.829], [3.081, 4.53, 11.085], [4.483, 10.278, 11.99], [9.252, 0.925, 7.854], [0.346, 1.408, 5.721], [4.661, 4.636, 11.556], [6.62, 9.999, 7.717], [1.799, 3.466, 8.665], [5.679, 4.941, 7.492], [5.818, 0.955, 5.544], [10.06, 9.645, 16.245], [1.825, 1.175, 6.399], [5.785, 9.407, 11.728], [1.164, 7.209, 6.61], [4.845, 2.131, 6.094], [5.746, 4.946, 5.859], [6.452, 3.906, 9.739], [6.309, 2.472, 11.746], [1.703, 10.051, 6.404], [0.854, 1.278, 10.46], [7.001, 10.476, 12.215], [8.604, 5.902, 12.244], [7.113, 5.085, 12.104], [5.318, 7.782, 7.732], [0.31, 5.913, 7.184], [3.46, 8.271, 6.058], [2.301, 3.707, 12.195], [8.858, 8.914, 8.883], [5.643, 9.071, 8.666], [6.147, 8.331, 12.891], [2.117, 8.838, 8.483], [7.311, 4.863, 5.394], [4.976, 3.59, 5.342], [1.847, 2.175, 7.687], [2.095, 8.552, 6.884], [9.541, 7.492, 9.561], [4.19, 0.614, 16.816], [7.622, 0.788, 9.876], [9.296, 1.217, 6.225], [9.85, 4.972, 12.591], [3.092, 3.862, 9.56], [4.357, 10.012, 8.984], [9.771, 6.56, 8.209], [8.684, 6.77, 10.787], [6.4, 3.652, 8.176], [5.002, 7.804, 6.132], [8.697, 2.614, 5.649], [0.478, 7.737, 10.266], [8.28, 0.032, 5.675], [10.184, 0.255, 10.088], [8.825, 1.898, 11.897], [2.437, 6.009, 10.904], [8.892, 0.038, 9.136], [7.41, 1.337, 11.394], [6.575, 7.946, 15.514], [6.719, 10.214, 6.08], [3.318, 1.574, 5.821], [5.481, 2.404, 7.605], [0.805, 1.165, 12.143], [9.822, 1.183, 12.954], [8.514, 4.124, 6.206], [2.279, 0.535, 10.177], [6.064, 8.851, 5.455], [6.142, 4.042, 11.301], [9.266, 10.289, 13.447], [1.253, 4.799, 7.916], [1.776, 7.453, 11.208], [6.398, 2.4, 21.834], [8.978, 9.375, 19.508], [7.863, 2.398, 23.226], [7.305, 1.397, 19.097], [2.787, 4.543, 18.938], [1.145, 5.9, 21.837], [1.146, 9.405, 21.834], [1.148, 2.403, 21.843], [9.121, 9.413, 21.636], [3.909, 7.654, 23.593], [4.711, 0.666, 19.796], [2.785, 7.371, 19.538], [2.661, 9.761, 14.67], [6.715, 4.146, 23.656], [3.872, 9.414, 21.637], [9.508, 2.358, 16.087], [4.937, 8.828, 17.792], [3.908, 4.152, 23.603], [5.285, 7.648, 22.127], [7.868, 5.897, 23.225], [2.919, 8.562, 10.822], [1.47, 7.653, 23.646], [9.124, 2.401, 21.644], [5.279, 0.65, 22.126], [4.178, 5.866, 19.506], [2.369, 2.232, 18.166], [10.469, 8.326, 15.383], [0.029, 0.653, 22.128], [10.019, 2.454, 18.018], [1.92, 7.594, 14.692], [1.341, 7.897, 18.304], [6.721, 7.648, 23.652], [9.171, 5.92, 19.325], [3.875, 9.293, 19.465], [7.868, 9.402, 23.222], [1.048, 3.911, 18.132], [0.991, 3.293, 16.152], [0.256, 5.905, 17.915], [2.618, 5.9, 23.222], [6.395, 9.4, 21.837], [2.616, 2.402, 23.231], [9.155, 4.152, 23.6], [8.1, 6.392, 17.414], [1.464, 0.65, 23.655], [5.526, 5.839, 17.978], [10.105, 9.086, 17.788], [9.907, 0.618, 20.023], [0.457, 0.502, 16.143], [9.155, 0.65, 23.601], [7.908, 7.517, 19.724], [7.377, 9.564, 18.23], [6.59, 7.64, 18.203], [6.712, 0.65, 23.652], [2.693, 2.034, 14.461], [3.906, 0.653, 23.599], [1.467, 4.154, 23.658], [0.033, 7.653, 22.124], [8.83, 2.421, 19.61], [6.286, 0.867, 17.391], [0.032, 4.15, 22.132], [2.162, 9.703, 18.668], [9.122, 5.903, 21.64], [9.16, 7.654, 23.593], [3.875, 5.898, 21.64], [2.616, 9.405, 23.221], [3.872, 2.405, 21.645], [5.28, 4.147, 22.131], [5.268, 7.659, 19.994], [6.396, 5.896, 21.841], [7.474, 9.526, 14.299], [10.387, 7.73, 19.939], [5.089, 4.136, 20.097], [5.936, 6.572, 14.19], [10.068, 2.285, 14.104], [2.425, 7.797, 16.644], [4.059, 2.569, 19.278], [6.106, 0.02, 15.215], [2.384, 1.313, 16.256], [7.956, 4.264, 18.972], [9.407, 6.269, 15.583], [6.24, 5.036, 15.337], [1.466, 7.725, 12.742], [7.496, 2.219, 16.502], [2.831, 0.537, 13.02], [8.574, 10.166, 15.917], [6.891, 4.304, 17.113], [4.025, 7.184, 14.495], [0.938, 5.852, 14.862], [5.393, 2.807, 17.783], [10.386, 4.175, 19.946], [0.95, 4.006, 13.774], [8.239, 6.764, 13.643], [4.443, 9.1, 15.77], [8.87, 4.253, 16.004]]}, "structure_after_r2SCAN": {"cell_angstrom": [10.5, 10.5, 29.0], "elements": "O O O O Si O Si O O O O O Si O O Si Si Si O Si Si O O O Si O Si O O Si O O O Si O O O O O Si Si O O Si O O O O O Si Si O O O O O O Si Si O Si O O O Si Si O O Si O O Si O Hf Hf O O O O O O O O O O O O Hf O O Hf Hf O O O Hf Hf O O Hf O Hf Hf O Hf Hf Hf Hf O O Hf O Hf O O O O O O O O O O Hf O O O O Hf Hf Hf Hf O O O O Hf O Hf O O Hf O O Zr O O Zr O Zr O Tm O O O Tm O Zr O O O O Tm O Tm O", "tags": "0100111100100001010001101111000100100000111011001000101111110001101011012121122222111221122212221112111211211122221211112111212221121222222121111111111111111111111111", "positions_angstrom": [[7.958, 3.794, 7.703], [6.171, 8.747, 10.18], [5.118, 6.359, 5.403], [9.864, 5.05, 6.152], [2.904, 9.712, 9.587], [0.744, 2.824, 9.786], [3.18, 4.691, 10.915], [4.625, 10.394, 11.704], [9.252, 0.925, 7.854], [0.346, 1.408, 5.721], [4.729, 4.665, 11.474], [6.62, 9.999, 7.717], [1.799, 3.466, 8.665], [5.679, 4.941, 7.492], [5.818, 0.955, 5.544], [10.39, 9.39, 15.955], [1.825, 1.175, 6.399], [5.85, 9.401, 11.677], [1.164, 7.209, 6.61], [4.845, 2.131, 6.094], [5.746, 4.946, 5.859], [6.514, 3.887, 9.734], [6.392, 2.494, 11.776], [1.703, 10.051, 6.404], [0.869, 1.318, 10.342], [7.092, 10.421, 12.196], [8.642, 5.973, 12.224], [7.137, 5.15, 12.084], [5.318, 7.782, 7.732], [0.31, 5.913, 7.184], [3.46, 8.271, 6.058], [2.273, 4.026, 12.009], [8.858, 8.914, 8.883], [5.643, 9.071, 8.666], [6.037, 8.332, 12.866], [2.117, 8.838, 8.483], [7.311, 4.863, 5.394], [4.976, 3.59, 5.342], [1.847, 2.175, 7.687], [2.095, 8.552, 6.884], [9.556, 7.501, 9.53], [4.361, 0.426, 16.435], [7.627, 0.785, 9.869], [9.296, 1.217, 6.225], [9.741, 5.051, 12.916], [3.141, 3.86, 9.474], [4.357, 10.012, 8.984], [9.771, 6.56, 8.209], [8.749, 6.724, 10.742], [6.4, 3.652, 8.176], [5.002, 7.804, 6.132], [8.697, 2.614, 5.649], [0.506, 7.726, 10.176], [8.28, 0.032, 5.675], [10.227, 0.249, 10.016], [8.882, 1.851, 11.86], [2.74, 6.219, 10.524], [8.89, 0.033, 9.13], [7.444, 1.317, 11.402], [6.69, 7.692, 15.412], [6.719, 10.214, 6.08], [3.318, 1.574, 5.821], [5.481, 2.404, 7.605], [0.898, 1.186, 11.988], [9.928, 1.027, 12.789], [8.514, 4.124, 6.206], [2.311, 0.676, 9.962], [6.064, 8.851, 5.455], [6.201, 4.044, 11.291], [9.468, 10.047, 13.082], [1.253, 4.799, 7.916], [1.817, 7.438, 11.081], [6.733, 2.184, 21.518], [9.247, 9.209, 19.195], [8.198, 2.181, 22.91], [7.673, 0.994, 18.911], [3.121, 4.333, 18.605], [1.48, 5.684, 21.521], [1.48, 9.188, 21.517], [1.482, 2.187, 21.527], [9.456, 9.197, 21.32], [4.244, 7.438, 23.276], [5.062, 0.444, 19.398], [3.106, 7.144, 19.226], [2.912, 9.347, 14.229], [7.05, 3.93, 23.34], [4.207, 9.198, 21.321], [9.646, 1.953, 15.94], [5.287, 8.808, 17.517], [4.242, 3.936, 23.287], [5.62, 7.432, 21.811], [8.202, 5.681, 22.909], [2.709, 8.831, 10.936], [1.805, 7.437, 23.329], [9.458, 2.185, 21.328], [5.614, 0.434, 21.81], [4.51, 5.65, 19.194], [2.622, 1.999, 17.991], [10.679, 8.032, 15.116], [0.364, 0.437, 21.812], [10.344, 2.172, 17.768], [2.17, 7.266, 14.495], [1.622, 7.697, 18.064], [7.055, 7.432, 23.336], [9.456, 5.712, 18.999], [4.166, 9.063, 19.19], [8.202, 9.186, 22.906], [1.342, 3.71, 17.903], [1.354, 3.03, 15.961], [0.571, 5.694, 17.666], [2.952, 5.684, 22.906], [6.729, 9.183, 21.521], [2.951, 2.185, 22.915], [9.49, 3.936, 23.283], [8.404, 6.115, 17.086], [1.798, 0.434, 23.339], [5.816, 5.624, 17.644], [10.402, 8.89, 17.507], [10.271, 0.395, 19.728], [0.846, 0.204, 15.853], [9.489, 0.434, 23.285], [8.212, 7.315, 19.342], [7.728, 9.315, 17.807], [6.894, 7.429, 17.8], [7.047, 0.434, 23.335], [2.78, 1.847, 14.123], [4.24, 0.437, 23.283], [1.802, 3.938, 23.341], [0.367, 7.437, 21.808], [9.123, 2.16, 19.332], [6.444, 0.516, 17.249], [0.366, 3.934, 21.815], [2.436, 9.492, 18.463], [9.457, 5.687, 21.324], [9.494, 7.438, 23.277], [4.21, 5.682, 21.324], [2.951, 9.189, 22.905], [4.207, 2.189, 21.329], [5.614, 3.93, 21.815], [5.587, 7.444, 19.651], [6.731, 5.68, 21.524], [7.743, 9.248, 14.115], [10.68, 7.528, 19.646], [5.419, 3.936, 19.792], [6.094, 6.344, 14.025], [10.216, 2.04, 13.993], [2.718, 7.696, 16.388], [4.334, 2.38, 19.03], [6.442, -0.258, 15.138], [2.598, 1.224, 16.052], [8.257, 4.006, 18.694], [9.647, 5.898, 15.187], [6.606, 4.796, 15.056], [1.477, 7.307, 12.602], [7.709, 1.91, 16.362], [2.872, 0.249, 12.748], [8.976, 10.079, 15.581], [7.186, 4.024, 16.863], [4.184, 6.784, 14.288], [1.242, 5.524, 14.786], [5.661, 2.55, 17.552], [10.694, 3.95, 19.652], [1.284, 3.63, 13.799], [8.254, 7.029, 13.455], [4.646, 8.904, 15.49], [9.163, 3.897, 15.838]]}, "notes_on_the_results": {"known_limit": "Where our DFT code holds a lanthanide's 4f shell in the core, it uses pslibrary's PAW files with an added f projector. That projector was set by agreement with VASP, so a repeat in VASP isn't wholly independent. "}, "run_times": ["melt and quench of 2 cells with the learned potential PET-MAD, 64 runs (166 atoms): 2,627 to 6,850 s each on 4 vCPUs (AMD EPYC, Intel Xeon).", "r²SCAN relaxation in our DFT code, 128 runs (166 atoms): 137 to 1,995 s each on 16 vCPUs (AMD EPYC, Intel Xeon).", "HSE06 single point in our DFT code, 4 runs (166 atoms): 693 to 1,357 s each on 16 vCPUs (AMD EPYC, Intel Xeon)."]}